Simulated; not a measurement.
{"formula": "MgSc2S4", "space_group": "Fd-3m", "property": "point defect", "of": {"defect": "interstitial Mg"}, "method": {"name": "HSE06 supercell at one k-point, with the atoms held where r²SCAN left them after a search in PBEsol, and corrected for its size", "program": "VASP 6.6.1, with our DFT code for the band gap and the permittivities, and pydefect 0.10.1 for the correction", "known_error": "This sort of defect wasn't checked systematically, but donors' levels deeper than 0.1 eV were 0.3 eV from measured ones on average, and anion vacancies' 0.5 eV."}, "notes": ["Charges from +2 to 0 were calculated, in a supercell of 56 atoms whose images lie 10.7 Å apart. There, at one mean-value k-point, away from Γ, VASP relaxed nine defect structures with PBEsol, and then, with r²SCAN, the best at each charge that the defect held. A relaxation stops, often at its first step in the second functional, once it is predicted to gain under 4 meV more in the first or 8 meV in the second, and that gain is counted. One that runs out of steps may have up to 50 meV left. The size correction (after Kumagai and Oba) uses a static permittivity of 13.9.", "Only its likeliest places were calculated, so a lower one may have been missed. Only the nearest neighbours are listed, so longer bonds may be left out.", "The remaining notes are on the crystal's structure and ground state.", "The gap in r²SCAN is typically 20 to 30% too narrow, by our tests."], "caution": "Some of these results are doubtful; see the notes after them.", "structure": {"origin_choice": 2, "cell": {"a": 10.663}, "sites": [["Mg", "8a", 0.125, 0.125, 0.125], ["Sc", "16d", 0.5, 0.5, 0.5], ["S", "32e", 0.2577, 0.2577, 0.2577]], "relaxed_in": "r²SCAN", "starting_structure": "a measured one from the Crystallography Open Database"}, "values": {"host_band_gap_eV": 2.63, "stable_charges": [2, 1, 0], "further_charges_may_be_stable": true, "transition_levels": [{"charges": "+2/+1", "above_valence_band_eV": null, "below_conduction_band_eV": null}, {"charges": "+1/0", "above_valence_band_eV": null, "below_conduction_band_eV": null}]}, "ground_state": {"method": "r²SCAN", "program": "our DFT code", "energy_above_hull_meV_per_atom": 0, "magnetic_order": "none"}, "notes_on_the_results": {"notes": ["VASP then ran HSE06 on three of the defect's structures and on the perfect cell, with the atoms held. Those are the states that were stable in r²SCAN or might become so, and the hybrid hasn't tested any other charge. The valence-band top is the perfect cell's highest level, moved by r²SCAN's step from its k-point to the true top, and the gap of 2.6 eV is HSE06's by our DFT code.", "A carrier that is widely spread in r²SCAN isn't shown to be localised in the hybrid. In so small a cell its exchange with itself and the size correction then make its level too deep, so that isn't settled.", "As the Fermi level rises through the gap, the defect's charge goes from +2 to +1, then 0. (+2/+1) isn't settled, and came out 2.48 eV above the valence-band top and 0.15 eV below the conduction-band bottom. (+1/0) isn't settled: at a charge of 0, a further electron may well be held like the one before it, but this method can't show by how much. It isn't known whether the defect can turn negative.", "Counting from the valence-band top, the study from r²SCAN's energies, in the same gap, has (+2/+1) at 2.53 eV; (+1/0) not settled.", "At a charge of +2, it has 6 S at 2.46 to 2.93 Å and 1 Mg at 2.99 Å, and one Mg atom has moved 1.9 Å away from it. At a charge of +1, with one unpaired electron and 62% of the atoms' spin on five Sc, it has 6 S at 2.45 to 2.94 Å and 1 Mg at 2.98 Å, and one Mg atom has moved 1.9 Å away from it.", "These further numbers aren't settled. By HSE06's own states, at +2, +1 and 0, (+1/0) lies 0.34 eV inside the conduction band. The energy of so spread an electron depends on the cell. At its one k-point, the perfect crystal's lowest empty level lies 0.36 eV above the conduction-band bottom, and the electron gains up to 0.11 eV by exchange with itself.", "HSE06 often makes so wide a gap too narrow, by a few tenths of an eV or, in the widest, by over 2 eV, so levels may lie further from one edge or both than is given, and one just inside the true gap may be missed."]}, "run_times": {"this_property": ["Our DFT code, r²SCAN single point (14 atoms, 3×3×3 k-mesh): 5 s on 4 vCPUs (AMD EPYC).", "Our DFT code, HSE06 single point (14 atoms, 3×3×3 k-mesh): 14 s on 16 vCPUs (AMD EPYC).", "Our DFT code, r²SCAN single point with band energies (14 atoms, 4×4×4 k-mesh, bands at 4 k-points): 10 s on 4 vCPUs (AMD EPYC).", "Our DFT code, r²SCAN DFPT Γ-point phonons, permittivity and Born charges with their ground state (14 atoms, 4×4×4 k-mesh, further k-points of its own for the field's response): 40 s on 16 vCPUs (AMD EPYC).", "pydefect, finite-size charge corrections, 11 runs: 2 to 3 s each on 4 vCPUs, summing to 27 s.", "Its runs, timed or not, include those on the perfect crystal, and the semilocal search for the defect's structures."]}}